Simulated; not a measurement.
{"formula": "Ca3Pd4Sn4", "space_group": "I-43m", "property": "relaxed structure and formation energy", "method": {"name": "r²SCAN", "program": "dft", "known_error": "On alloys and other crystals with few anions or none in our tests, it missed measured formation enthalpies by 0.05 eV per atom and volumes by 1.5% on average. Its competing phases and elements may have used any of our builds. Put on one zero, their energies agreed within 0.13 meV per atom in nine of ten, but about one magnetic run in fifty ended in another state."}, "notes": ["A learned potential took the relaxation's first steps, and DFT finished it. No distortion of lower symmetry was looked for, except any that an order of spins or orbitals brings, so the crystal may be unstable against one.", "The values with spin–orbit coupling rest on a further run, with no atom moved. All the others leave it out.", "The hull is built from a list of measured and predicted phases of these elements, in the same method. Most of those were relaxed by a learned potential and then loosely by DFT, which in a few left the potential's cell as it was.", "In our tests the cohesive energies of 22 transition metals missed by 0.4 eV per atom on average, and a compound carries its elements' errors in proportion.", "The states at the Fermi level are averaged over about 0.1 eV.", "The formation energy is relative to fcc Ca, fcc Pd (ferromagnetic in r²SCAN, unlike the real metal; the moments lower that metal by about 10 meV per Pd atom) and grey Sn.", "Our list of phases has no other structure of this formula, so none was compared.", "r²SCAN puts grey tin, the reference for Sn, about 0.1 eV per atom too far below white tin, the metal (against the real difference in Mehl et al., arXiv:2010.07168). So a metal's formation energy can be about 0.1 eV too high for each Sn atom, as our fit to measured intermetallics also finds, with a wide scatter. That changes its energy above the hull only where elemental Sn is a competing phase."], "structure": {"cell": {"a": 8.104}, "sites": [["Ca", "6b", 0, 0.5, 0.5], ["Pd", "8c", 0.1318, 0.1318, 0.1318], ["Sn", "8c", 0.311, 0.311, 0.311]], "relaxed_in": "r²SCAN", "before_relaxation": {"source": "a guess, made by putting other elements into a known structure and scaling its cell", "space_group": "I-43m", "cell": {"a": 8.116}, "sites": [["Ca", "6b", 0, 0.5, 0.5], ["Pd", "8c", 0.1204, 0.1204, 0.1204], ["Sn", "8c", 0.3032, 0.3032, 0.3032]]}}, "values": {"formation_energy_eV_per_atom": -0.667, "energy_above_hull_meV_per_atom": 113, "cohesive_energy_eV_per_atom": 3.91, "band_gap_eV": 0.0, "states_at_fermi_level_per_eV_per_atom": 0.51, "unenhanced_sommerfeld_coefficient_mJ_per_K2_per_mol_of_atoms": 1.2, "density_g_per_cm3": 6.37, "volume_Å3_per_atom": 24.19, "magnetic_order": "none", "formation_energy_with_spin_orbit_eV_per_atom": -0.665, "band_gap_with_spin_orbit_eV": 0.0, "states_at_fermi_level_with_spin_orbit_per_eV_per_atom": 0.5, "dimensions_of_bonding": 3, "is_polar": false, "nearest_neighbours_Å": {"Pd–Sn": 2.52, "Ca–Sn": 3.32}, "neighbours": {"Ca": "8 Sn (4 at 3.32 and 4 at 3.88 Å), 4 Pd at 3.34 Å and 4 Ca at 4.05 Å", "Pd": "4 Sn (1 at 2.52 and 3 at 2.68 Å), 3 Pd at 3.02 Å and 3 Ca at 3.34 Å", "Sn": "4 Pd (1 at 2.52 and 3 at 2.68 Å) and 6 Ca (3 at 3.32 and 3 at 3.88 Å)"}, "lowest_mixture_of_other_formulas": [{"formula": "CaPdSn", "space_group": "Pnma", "share_of_atoms": 0.818, "formation_energy_eV_per_atom": -0.843, "structure_is_from": "the Materials Project"}, {"formula": "PdSn", "space_group": "Pnma", "share_of_atoms": 0.182, "formation_energy_eV_per_atom": -0.503, "structure_is_from": "the Materials Project"}], "energy_above_that_mixture_meV_per_atom": 113}, "notes_on_the_results": {"notes": ["No lower state came from starting with parallel spins."]}, "run_times": {"relaxation_and_ground_state": ["The learned potential PET-MAD, first guess at the structure, which DFT may not use (11 atoms): 10 s on 4 vCPUs (AMD EPYC).", "r²SCAN single point, 5 runs (11 atoms): from 8 s (5×5×5 k-mesh, light settings) to 16 s (7×7×7 k-mesh) on 4 vCPUs, summing to 68 s.", "r²SCAN relaxation (11 atoms, 6×6×6 k-mesh, 5 steps): 11 s on 16 vCPUs (AMD EPYC).", "r²SCAN single point with band energies (11 atoms, 6×6×6 k-mesh, bands at 50 k-points): 29 s on 4 vCPUs (AMD EPYC).", "r²SCAN single point with density of states (11 atoms, 4×4×4 k-mesh, 8×8×8 k-mesh for the density of states): 21 s on 4 vCPUs (AMD EPYC).", "r²SCAN+SOC single point with density of states (11 atoms, 4×4×4 k-mesh, 8×8×8 k-mesh for the density of states): 25 s on 16 vCPUs (AMD EPYC).", "Together these used 18 vCPU-minutes."]}}